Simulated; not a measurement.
{"formula": "CaPdSb", "space_group": "P-6m2", "property": "relaxed structure and formation energy", "method": {"name": "r²SCAN", "program": "dft", "known_error": "On compounds other than oxides and halides in our tests, it missed measured formation enthalpies by 0.06 eV per atom and volumes by 1.6% on average. Its competing phases and elements may have used any of our builds. Put on one zero, their energies agreed within 0.13 meV per atom in nine of ten, but about one magnetic run in fifty ended in another state."}, "notes": ["A learned potential took the relaxation's first steps, and DFT finished it. No distortion of lower symmetry was looked for, except any that an order of spins or orbitals brings, so the crystal may be unstable against one.", "The values with spin–orbit coupling rest on a further run, with no atom moved. All the others leave it out.", "The hull is built from a list of measured and predicted phases of these elements, in the same method. Most of those were relaxed by a learned potential and then loosely by DFT, which in a few left the potential's cell as it was.", "In our tests the cohesive energies of 22 transition metals missed by 0.4 eV per atom on average, and a compound carries its elements' errors in proportion.", "The states at the Fermi level are averaged over about 0.1 eV.", "The formation energy is relative to fcc Ca, fcc Pd (ferromagnetic in r²SCAN, unlike the real metal; the moments lower that metal by about 10 meV per Pd atom) and rhombohedral Sb."], "values": {"formation_energy_eV_per_atom": -0.971, "energy_above_hull_meV_per_atom": 43, "cohesive_energy_eV_per_atom": 3.88, "band_gap_eV": 0.0, "states_at_fermi_level_per_eV_per_atom": 0.34, "unenhanced_sommerfeld_coefficient_mJ_per_K2_per_mol_of_atoms": 0.8, "density_g_per_cm3": 6.35, "volume_Å3_per_atom": 23.38, "magnetic_order": "none", "formation_energy_with_spin_orbit_eV_per_atom": -0.968, "band_gap_with_spin_orbit_eV": 0.0, "states_at_fermi_level_with_spin_orbit_per_eV_per_atom": 0.35, "dimensions_of_bonding": 3, "is_polar": false, "nearest_neighbours_Å": {"Pd–Sb": 2.66, "Ca–Pd": 3.27}, "neighbours": {"Ca": "6 Pd at 3.27 Å, 6 Sb at 3.27 Å and 2 Ca at 3.83 Å", "Pd": "3 Sb at 2.66 Å and 6 Ca at 3.27 Å", "Sb": "3 Pd at 2.66 Å and 6 Ca at 3.27 Å"}, "shortest_distances_of_other_pairs_Å": {"Pd–Pd": 3.83, "Sb–Sb": 3.83}, "lowest_mixture_of_other_formulas": [{"formula": "Ca3Pd4Sb4", "space_group": "Immm", "share_of_atoms": 0.524, "formation_energy_eV_per_atom": -0.905, "structure_is_by_analogy": true}, {"formula": "Ca3PdSb2", "space_group": "Pnma", "share_of_atoms": 0.286, "formation_energy_eV_per_atom": -1.141, "structure_is_from": "Alexandria"}, {"formula": "CaPd2Sb", "space_group": "Pnma", "share_of_atoms": 0.191, "formation_energy_eV_per_atom": -0.836, "structure_is_from": "Alexandria"}], "energy_above_that_mixture_meV_per_atom": -12}, "structure": {"cell": {"a": 4.6, "c": 3.827}, "sites": [["Ca", "1a", 0, 0, 0], ["Pd", "1d", "1/3", "2/3", 0.5], ["Sb", "1f", "2/3", "1/3", 0.5]], "relaxed_in": "r²SCAN", "before_relaxation": {"source": "a calculated one from the Alexandria database", "space_group": "P-6m2", "cell": {"a": 4.63, "c": 3.839}, "sites": [["Ca", "1a", 0, 0, 0], ["Pd", "1d", "1/3", "2/3", 0.5], ["Sb", "1f", "2/3", "1/3", 0.5]]}}, "notes_on_the_results": {"notes": ["The crystal lies 43 meV per atom above another structure of this formula, one from the Materials Project in space group Pnma. That structure has a formation energy of −1.014 eV per atom and 22.7 Å³ per atom, and is listed with 12 atoms in its primitive cell. On its own mesh of k-points, that structure's gap is zero in r²SCAN.", "No lower state came from starting with parallel spins."]}, "run_times": {"relaxation_and_ground_state": ["The learned potential PET-MAD, first guess at the structure, which DFT may not use (3 atoms): 15 s on 4 vCPUs (Intel Xeon).", "r²SCAN single point, 4 runs (3 atoms): from 4 s (576 k-points, light settings) to 9 s (150 k-points, spin-polarised) on 4 vCPUs (Intel Xeon), summing to 25 s.", "r²SCAN relaxation (3 atoms, 640 k-points, 5 steps): 11 s on 4 vCPUs (Intel Xeon).", "r²SCAN relaxation (3 atoms, 4,050 k-points, 7 steps): 15 s on 16 vCPUs (Intel Xeon).", "r²SCAN single point with band energies (3 atoms, 810 k-points, bands at 234 k-points): 10 s on 4 vCPUs (Intel Xeon).", "r²SCAN single point with density of states (3 atoms, 2,535 k-points): 19 s on 4 vCPUs (Intel Xeon).", "r²SCAN+SOC single point with density of states (3 atoms, 2,535 k-points): 10 s on 16 vCPUs (AMD EPYC).", "Together these used 12 vCPU-minutes."]}}